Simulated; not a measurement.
{"formula": "Ba4CaZr5O15", "space_group": "P4/m", "property": "elastic stiffness", "method": {"name": "r²SCAN, from the stresses under small strains with the atoms relaxed, at 0 K", "program": "dft", "known_error": "In our tests of r²SCAN on semiconductors and insulators without moments, the bulk modulus was typically 6% from the measured one (167 crystals), and the shear modulus 4%, mostly too high (57)."}, "notes": ["The remaining notes are on the crystal's structure and ground state.", "The gap in r²SCAN is typically 20 to 30% too narrow, by our tests."], "caution": "Some of these results are doubtful; see the notes after them.", "structure": {"cell": {"a": 9.359, "c": 4.188}, "sites": [["Ba", "4j", 0.1992, 0.3987, 0], ["Ca", "1a", 0, 0, 0], ["Zr", "1d", 0.5, 0.5, 0.5], ["Zr", "4k", 0.0988, 0.7034, 0.5], ["O", "1c", 0.5, 0.5, 0], ["O", "2f", 0, 0.5, 0.5], ["O", "4j", 0.0969, 0.7086, 0], ["O", "4k", 0.0977, 0.1955, 0.5], ["O", "4k", 0.3007, 0.6035, 0.5]], "relaxed_in": "r²SCAN", "starting_structure": "a calculated one from the Materials Project"}, "values": {"bulk_modulus_GPa": null, "shear_modulus_GPa": null, "young_modulus_GPa": null, "poisson_ratio": null, "elastically_stable": null, "elastic_constants_GPa": null, "density_g_per_cm3": 5.82}, "ground_state": {"method": "r²SCAN", "program": "dft", "energy_above_hull_meV_per_atom": 40, "magnetic_order": "none"}, "notes_on_the_results": {"notes": ["A strain of about 1% moves atoms by up to 0.19 Å, too far for the stresses to be taken as linear in it, so there are no reliable elastic constants. The crystal is very soft along that motion, or unstable. Atoms of the site O4, counting that element's sites in the structure's order, move furthest, one of them roughly along [110], under the strain ε₃ = −1%, ε₄ = −1.5%, ε₆ = −1.5% (x along a and y in the plane of a and b).", "A linear fit to the stresses all the same gives, in GPa, C₁₁ = 273, C₁₂ = 108, C₁₃ = 79.6, C₃₃ = 319, C₄₄ = 84.8, C₆₆ = 83.9, C₁₆ = −3.3 (atoms relaxed under strains of about 1%, x along a and y in the plane of a and b). Hill's mean of those gives a bulk modulus of 156 GPa and a shear modulus of 89.7 GPa. These numbers may be far off, and don't count as results.", "The remaining notes are on the crystal's structure and ground state.", "Another structure of this formula, one from the Materials Project in space group I-42m, lies 11 meV per atom below the crystal."]}, "run_times": {"this_property": ["r²SCAN relaxation in a fixed cell for the elastic constants, 4 runs (25 atoms, 63 k-points): from 45 s to 61 s (both of those: 7 steps) on 16 vCPUs (Intel Xeon), summing to 3.5 min."]}}